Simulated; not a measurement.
{"formula": "LaIBrF", "space_group": "R3m", "property": "band gap", "method": {"name": "HSE06, without phonons or spin–orbit coupling, but for the values that name the coupling", "program": "dft", "known_error": "In our tests on 150 semiconductors to which it gave 1 to 4 eV, HSE06 missed the measured gap by 0.3 eV on average, and was up to about 1 eV too narrow in ionic ones."}, "notes": ["The change that spin–orbit coupling makes to the gap is from HSE06 made self-consistent with it.", "In our tests on 16 gaps under 4 eV, HSE06 with the coupling was 0.2 eV narrower than measured on average, and it can be 1 eV narrower in an ionic crystal.", "Coordinates of k are in the reciprocal axes of the conventional cell."], "structure": {"cell": {"a": 4.243, "c": 22.305}, "sites": [["La", "3a", 0, 0, 0], ["I", "3a", 0, 0, 0.4342], ["Br", "3a", 0, 0, 0.2466], ["F", "3a", 0, 0, 0.6663]], "relaxed_in": "r²SCAN+rVV10", "starting_structure": "a calculated one from the Alexandria database"}, "values": {"band_gap_eV": 4.0, "gap_type": "indirect", "valence_top_at": "Γ", "conduction_bottom_at": "zone-boundary point k = (0, 0, 1.5)", "least_direct_gap_eV": 4.04, "least_direct_gap_at": "zone-boundary point k = (0, 0, 1.5)", "band_gap_with_spin_orbit_eV": 3.64, "least_direct_gap_with_spin_orbit_eV": 3.69}, "ground_state": {"method": "r²SCAN+rVV10", "program": "dft", "energy_above_hull_meV_per_atom": 3, "band_gap_eV": 3.28, "band_gap_with_spin_orbit_eV": 2.96, "magnetic_order": "none"}, "run_times": {"this_property": ["HSE06 single point with band energies, 2 runs (4 atoms): 14 s (49 k-points, bands at 4 k-points) and 14 s (32 k-points, bands at 1 k-point) on 16 vCPUs (Intel Xeon).", "HSE06+SOC single point with band energies (4 atoms, 32 k-points, bands at 1 k-point): 25 s on 16 vCPUs (AMD EPYC).", "Together these used 14 vCPU-minutes."]}}